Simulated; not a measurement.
{"formula": "Y2SnN", "space_group": "P6_3/mmc", "property": "Bader charges", "method": {"name": "r²SCAN, with Bader's analysis of the density", "program": "our DFT code", "known_error": "In our tests on over 100 crystals, our DFT code's and VASP's mean charges of an element differed by 0.01 e in the median, and by about 0.3 e at most, in perchlorates, where our DFT code's match a calculation with all the electrons."}, "notes": ["A Bader charge is not an oxidation state: in a salt it's usually smaller, and in an alloy it also counts how the atoms share the space.", "Our own script averages the atoms' charges, and gives any maximum of the density on a bond between two like atoms of a non-metal or metalloid to those atoms.", "Electrons between the atoms, as in an electride, count as an atom's unless the density has a maximum there.", "The values leave out spin–orbit coupling."], "structure": {"cell": {"a": 3.546, "c": 15.278}, "sites": [["Y", "4f", "1/3", "2/3", 0.586], ["Sn", "2c", "1/3", "2/3", 0.25], ["N", "2a", 0, 0, 0]], "relaxed_in": "r²SCAN", "starting_structure": "a calculated one from the Alexandria database"}, "values": {"mean_charges_e": {"Y": 1.65, "Sn": -1.24, "N": -2.06}, "mean_basin_volumes_Å3": {"Y": 15.6, "Sn": 35.2, "N": 16.7}}, "ground_state": {"method": "r²SCAN", "program": "our DFT code", "energy_above_hull_meV_per_atom": 102, "magnetic_order": "none"}, "run_times": {"this_property": ["Our DFT code, r²SCAN single point with Bader charges (8 atoms, 784 k-points): 13 s on 4 vCPUs (AMD EPYC)."]}}